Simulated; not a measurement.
{"property": "adsorption energy", "adsorbate": "HfI4", "adsorbate_name": "hafnium tetraiodide", "adsorbate_formula": "HfI4", "surface": "amorphous SiO₂ with 4.1 OH per nm²", "series": ["Adsorption of compounds of Hf on amorphous SiO₂ with 4.1 OH per nm², changing the ligands", "Adsorption of the compounds MI4 on amorphous SiO₂ with 4.1 OH per nm², changing the central atom M", "Adsorption of HfI4 on hydroxylated amorphous oxides, changing the oxide", "Adsorption of HfI4 on hydroxylated SiO₂, changing its form and face", "Adsorption of HfI4 on the metals, nitrides and oxides that meet in selective deposition, changing the surface", "Adsorption of HfI4 on amorphous SiO₂, changing how the surface is ended"], "definition": "The energy of the slab with one adsorbate, less those of the relaxed clean slab and the free adsorbate, so that a negative one means binding. It has no zero-point, thermal or spin–orbit term.", "method": "Plane-wave PAW DFT, with a dipole correction and Gaussian smearing of 0.01 eV, extrapolated to none. r²SCAN+rVV10 relaxed the slabs at a cutoff of 570 eV with the Γ point. rev-vdW-DF2, RPBE-D3, HSE06-D3 and ωB97M-V are self-consistent single points on those structures, at 510 eV (570 for ωB97M-V). D3 is the dftd3 library's, with zero damping for RPBE and Becke–Johnson damping for HSE06. The free adsorbate is in a box, at Γ. The DFT code's cutoffs are the middle of a smooth edge, and its single points have its search for lower electronic states. The slab's runs have no spin, and that with the adsorbate was tested for a magnetic state.", "slab": "The slab was cut from a glass that the learned potential PET-MAD-S 1.6 quenched from the melt, and that r²SCAN+rVV10 relaxed to zero stress. Its lower part is held, and the cut bonds there are capped with H or OH. That potential chose which silanols to condense, and annealed the top, and r²SCAN+rVV10 then chose among several forms. Its cell has 60 O, 29 Si and 12 H, and one adsorbate on one side, which is 0.69 per nm².", "search": "The learned potential PET-MAD with D3 and another learned potential proposed poses from 208 starts and 48 further moves. DFT took a few steps in 10 trials, and went on to relax 4. The search was for the whole molecule, and didn't look for its reactions, whose products may lie much lower. Starts were put in contact, so a barrier may lie between the gas and a structure here.", "known_errors": "Against 14 measured energies of small molecules on hydroxylated silica, r²SCAN+rVV10 failed our check. It missed them by 0.51 eV on average (95% of their mean), mostly binding too strongly, and changes between like cases by 0.30 eV (326%). The other methods' errors in the energies were 83% in rev-vdW-DF2, 78% in RPBE-D3, 101% in HSE06-D3 and 93% in ωB97M-V. All but one of those cases set a powder against the best site of a small patch of glass, which has deep hollows and strained Si. They leave out additions across a Si–O bond, by a rule made after the first results. On quartz, the one crystal, r²SCAN+rVV10's error was 5%. None of those adsorbates had Hf or I. In 76 adsorptions of molecules on silicon and, less often, its oxide and nitride, mostly weak ones, the mean differences from our values corrected to CCSD(T) were 8% (0.05 eV) for r²SCAN+rVV10, 10% for rev-vdW-DF2, 12% for ωB97M-V, 15% for RPBE-D3 and 17% for HSE06-D3. In 70 random cases, two searches that were at least as thorough as this one differed by over 0.05 eV in five (by up to 1.2 eV, or about 50%), and in a sixth only one of them found a minimum with the molecule whole. So a lower structure is missed in a few per cent or more. In 25 cases, 1.3 to 2 times the area moved the energy by 0.02 eV on average (1%), and 0.19 at most. In 27 cases on nine crystalline faces, a slab half as thick again moved it by 0.01 eV on average (1%) and 0.08 at most, but on rutile TiO₂(110) the thickness moved it by up to 0.3 eV (12%). ", "notes": ["This is one patch of 1.5 nm² of one glass, whose sites differ from each other and from other patches'. It has strained small rings, and hollows about 5 Å deep.", "Relaxed again without the adsorbate, the slab ended 0.02 eV below its first form in r²SCAN+rVV10, and the energies count from that lower one.", "The energies here count from a higher, metastable form."], "adsorption_energy_eV": {"r²SCAN+rVV10": -1.36, "rev-vdW-DF2": -1.1, "RPBE-D3": -0.99, "HSE06-D3": -1.65, "ωB97M-V": -1.52}, "agreement": "The 5 functionals agree on the sign. They span 0.66 eV, or 49% of r²SCAN+rVV10's value.", "log10_of_the_desorption_rate_per_s": {"about": "Only an estimate, which takes the binding energy for the barrier. Its prefactor of 1e16 per second is assumed, and could be off by two or three powers of ten. Each 0.1 eV of error in the energy is about another, and r²SCAN+rVV10 mostly binds too strongly, so the true rate is probably higher, and may lie outside the range. A reaction may come first.", "150 °C": {"r²SCAN+rVV10": 0, "range_over_the_functionals": [-4, 4]}, "300 °C": {"r²SCAN+rVV10": 4, "range_over_the_functionals": [1, 7]}}, "in_r²SCAN+rVV10": {"geometry": {"about": "A bond here is a distance within 0.4 Å of the sum of two covalent radii, or 0.3 Å with H.", "binding": "Its Hf is bonded to 2 O of the surface. It accepts 1 hydrogen bond.", "bonds_to_the_surface": {"adsorbate Hf (which had bonds to 4 I) to surface O (which had bonds to 1 H and 1 Si)": {"ang": [2.27, 2.3], "bond_index_ICOBI": [0.34, 0.3]}}, "hydrogen_bonds_ang": [{"surface O–H···I": 2.65}], "height_of_its_lowest_I_over_the_outermost_O_ang": -0.78, "its_most_changed_bonds_free_and_adsorbed_ang": {"Hf–I": [[2.661, 2.815], [2.661, 2.814], [2.661, 2.756], [2.661, 2.691]]}, "largest_move_in_the_slab_but_for_H_ang": {"O": 0.53}, "shortest_distance_to_its_periodic_images_ang": 8.05}, "parts_of_the_energy_eV": {"straining_the_slab": 0.71, "straining_the_adsorbate": 1.12, "joining_the_two_in_those_shapes": -3.19}, "rVV10's_term_within_the_whole_eV": -0.54, "bader_charges_e": {"net_on_the_adsorbate's_atoms": -0.02, "at_its_closest_bonds_before_and_after": {"adsorbate Hf (which had bonds to 4 I)": [2.0, 2.23], "surface O (which had bonds to 1 H and 1 Si)": [-1.47, -1.5]}}, "dipole_of_the_free_adsorbate_debye": 0.01, "shift_of_the_vacuum_level_on_adsorption_eV": 0.91, "vibrations": {"about": "Harmonic and unscaled. The slab is fixed but for atoms bonded to the adsorbate (unless 6.5 or more times as heavy as their partner), so some modes are partly the slab's. The zero-point change is with all of it fixed. The adsorbed list has only modes with over 12% of their kinetic energy on the adsorbate, so it may lack the Hf–O stretching against the surface, in which mostly the slab's lighter atom moves. Modes against the surface are rough, and those under 100 cm⁻¹ aren't listed.", "free_per_cm": [218, 217, 217, 166], "adsorbed_per_cm": [198, 178, 168, 135], "change_of_zero_point_energy_on_adsorption_eV": 0.01}, "other_relaxed_structures": [{"binding": "Its Hf is bonded to 2 O of the surface. It accepts 1 hydrogen bond.", "closest_bonds": ["adsorbate Hf (which had bonds to 4 I) to surface O (which had bonds to 1 H and 1 Si), 2.28 Å", "adsorbate Hf (which had bonds to 4 I) to surface O (which had bonds to 1 H and 1 Si), 2.30 Å"], "energy_from_the_same_zero_eV": -1.27}, {"binding": "Its Hf is bonded to 1 O of the surface. It accepts 1 hydrogen bond.", "closest_bonds": ["adsorbate Hf (which had bonds to 4 I) to surface O (which had bonds to 1 H and 1 Si), 2.29 Å"], "energy_from_the_same_zero_eV": -0.98}], "structure": {"about": "In Å, from the slab's nearest atom, with z along the outward normal.", "cell_ang": [[12.048, 0.0, 0.0], [-0.184, 12.041, 0.0], [0.0, 0.0, 32.0]], "adsorbate": ["Hf -0.78 -1.14 1.81", "I -1.07 -3.27 3.53", "I -2.38 0.85 2.65", "I 1.57 -0.22 3.05", "I -2.58 -2.25 -0.05"], "nearest_atoms_of_the_slab": ["O 0.00 0.00 0.00", "O 0.75 -2.22 0.48", "H -0.18 -4.73 1.51", "H 0.66 -3.22 0.42", "H -0.03 0.98 -0.15", "Si 1.06 -1.09 -0.65", "H 3.69 -2.20 1.45", "O 0.40 -4.74 0.73", "O -5.22 -0.44 -1.60", "O -2.62 3.10 -0.37", "O 2.54 -0.48 -0.60"]}}, "orbital_levels_from_the_vacuum_eV": {"about": "A thin slab's edges differ from a thick crystal's, and may be those of either face. An empty level within 1.2 eV of the vacuum is left out.", "r²SCAN+rVV10": {"free_adsorbate": {"highest_filled": -7.1, "lowest_empty": -3.16}, "clean_slab_on_the_mesh": {"highest_filled": -7.93, "lowest_empty": -1.74}, "with_the_adsorbate_on_the_mesh": {"highest_filled": -6.55, "lowest_empty": -3.28, "shares_of_those_on_the_adsorbate": [0.95, 0.9]}}, "HSE06": {"free_adsorbate": {"highest_filled": -7.51, "lowest_empty": -2.93}, "clean_slab_on_the_mesh": {"highest_filled": -8.87, "lowest_empty": -1.55}, "with_the_adsorbate_on_the_mesh": {"highest_filled": -6.95, "lowest_empty": -2.99, "shares_of_those_on_the_adsorbate": [0.96, 0.89]}}}, "runs_below": "They are those on the slab with its adsorbate, and any that ran out of memory. The references' had like inputs, and are left out with their warnings. The first steps were stopped after six on purpose, which the DFT code can call a failure.", "run_times": ["relaxations with a learned potential, and not DFT (106 atoms): 13 s on one shared H100.", "search for poses with the learned potential PET-MAD-S 1.6.0 and D3 (106 atoms): 1,382 s on 16 vCPUs (AMD EPYC).", "r²SCAN+rVV10 first steps from several poses in the DFT code, 3 runs (106 atoms): 182 to 349 s each on 8 vCPUs (AMD EPYC).", "r²SCAN+rVV10 relaxation, 4 runs (106 atoms): 47 to 161 s each on 8 vCPUs (AMD EPYC).", "r²SCAN+rVV10 forces at displaced structures, for vibrations, in the DFT code (106 atoms): 1,709 s on 8 vCPUs (AMD EPYC).", "r²SCAN+rVV10 single point, 3 runs (106 atoms): 153 to 255 s each on 8 vCPUs (AMD EPYC).", "rev-vdW-DF2 and RPBE single points (106 atoms): 41 s on 8 vCPUs (AMD EPYC).", "HSE06 single point (106 atoms): 15 s on one H100.", "ωB97M-V single point (106 atoms): 20 s on one H200."]}